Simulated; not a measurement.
{"title": "H₂O breaking the Si–Si back bond of (*Si)₂SiBr₂, on Si(100)-(2×1), with one Br on each dimer atom (after 1 Br₂)", "sort": "cleavage of a back bond", "process": "chemical etching, by neutral molecules or atoms in a vacuum, with no ions, light or solvent", "equation": "(*Si)₂SiBr₂ + H₂O(g) → (*Si)SiBr₂(OH) + *SiH", "notation": "A star marks an atom that is bound to the rest of the solid, a dot a dangling bond, and (g) one molecule or atom in the gas.", "surface": "Si(100)-(2×1), with one Br on each dimer atom. The surface had already been through (*Si)₂(*SiBr)SiBr + Br₂(g) → (*Si)₂SiBr₂ + *SiBr₂. Each earlier step gave the lowest such product that a search found, whatever its barrier. Br82 also leans on Si49, at 2.5 Å, which the site's formula leaves out.", "molecules": ["H₂O, water"], "series": [{"series": "A molecule breaks one of a surface atom's bonds (the proton's relay: none; the surface: Si(100)-(2×1), with one Br on each dimer atom; the site: 1; the bond: to *Si (a back bond); the atom's end groups: Br₂; the atom's bonds to the solid: 2; the earlier steps: 1 × Br₂)", "what_changes": "the etchant", "here": "H₂O"}, {"series": "A molecule breaks one of a surface atom's bonds (the etchant: H₂O; the proton's relay: none; the atom's end groups: Br₂; the atom's bonds to the solid: 2; the earlier steps: 1 × Br₂; the kind of bond: one to the solid)", "what_changes": "the surface and its site", "here": "Si(100)-(2×1), with one Br on each dimer atom; site 1; (*Si)₂SiBr₂; bond to *Si (a back bond)"}, {"series": "A molecule breaks one of a surface atom's bonds (the etchant: H₂O; the proton's relay: none; the surface: Si(100)-(2×1), with one Br on each dimer atom; the site: 1; the atom's end groups at first: Br; the kind of bond: one to the solid; the earlier steps' gas: Br₂)", "what_changes": "the number of earlier steps on that atom", "here": "1, (*Si)₂SiBr₂, bond to *Si (a back bond)"}, {"series": "A molecule breaks one of a surface atom's bonds (the etchant: H₂O; the proton's relay: none; the surface: Si(100)-(2×1), with one X on each dimer atom; the site: 1; the bond: to *Si (a back bond); the atom's end groups: X₂; the atom's bonds to the solid: 2; the earlier steps: 1 × X₂)", "what_changes": "the halogen X", "here": "Br"}], "method": {"slab": "The slab was cut from the bulk crystal, with 7 atomic layers and an H-capped back. The lowest 2 layers and their H are held. For this record DFT relaxed all but the 32 held atoms of the slab's 82 (Si₅₆H₁₆Br₁₀), in a periodic cell of 10.87 by 10.87 Å at 90° (1.18 nm²) that is 27.5 Å high. The cell's sides and the held atoms' places were set beforehand, with our DFT code, another plane-wave PAW code.", "dft": "Plane-wave PAW DFT in VASP 6.6.1, with a cutoff of 500 eV, a 2×2 mesh of k-points shifted from Γ by 0.5 and 0.5 of a step, Gaussian smearing of 0.01 eV and a dipole correction. Each gas is one molecule in a box, at the same cutoff. The PAW datasets are VASP's Br_GW, H_GW, O_GW_new and Si, whose projectors are applied in real space on slabs. Structures were converged on r²SCAN+rVV10's own forces, to 0.03 eV/Å unless a doubt says otherwise, by our optimiser, in which a learned potential only chooses the next point. Each energy is then a single point from a fresh start, with its total moment held at a whole number. Where a closed shell on a slab had orbitals that polarise easily, or a narrow gap, a start with opposed moments was tried too, and a triplet if that won, if the gap was narrow or, in r²SCAN+rVV10, if one atom had filled and empty levels close together. A molecule with a small gap was tried at other total moments. Other methods began from r²SCAN+rVV10's moments, and on a slab kept an open shell's total. The lowest state is given, and that search can miss a lower one. The values in HSE06-D3(BJ), rev-vdW-DF2 and RPBE are such single points on r²SCAN+rVV10's structures, and not those methods' own minima or saddles. RPBE has no dispersion term, so can put a state that dispersion binds, as it does a large adsorbed molecule, far too high. Short launches in RPBE start each run, seed its spins, and print the charges of r²SCAN+rVV10's orbitals, which they then hold still. Their energies and forces, of which VASP can warn, aren't used. HSE06's exact exchange is on VASP's coarser grid (PRECFOCK = Fast), which by an estimate puts about 1% of such cases off by 0.02 to 0.05 eV, or over 10% of a small value.", "search": "Paths were searched with the potential PET-MAD (PET-MAD-S 1.6, learned from r²SCAN without spin), with D3(BJ) added. From 2 choices of reacting atoms it relaxed 105 poses with the bonds half made, tried to climb from 11 of them to saddles, and drove the bonds from 10 other starts, and found 7 paths, repeats included. 5 of the lowest paths were then tried in DFT. The record gives one that runs downhill from the gas if there is one, and otherwise the lowest, preferring those without side reactions. Each saddle has a negative curvature in DFT, and was followed down on both sides. A lower path, or another reaction altogether, may exist. Any barrier between the gas and the path's start wasn't searched for in DFT. Beside those counts, a second search from 28 new starts, with another learned potential, offered DFT two further paths. The path that is given came from it. The lowest product was also sought by a second search, from new starts. Adsorbed forms were then sought again, by 115 relaxations on PET-MAD, this time also keeping those in which a proton passes to a base. DFT relaxed none of the new forms.", "clusters": "A value “on a cluster” is the slab's in HSE06-D3(BJ), plus the named method's less HSE06-D3(BJ)'s on H17Br3OSi9, which is cut from each structure around the reacting atoms, with H on its 15 cut bonds. A gas is its own cluster. Those runs are PySCF's, all-electron and scalar-relativistic (X2C), with density fitting and no counterpoise correction. The functionals are in x2c-TZVPPall with added diffuse functions, and the VV10 and rVV10 terms are evaluated on densities that were converged without them. Whatever the cluster leaves out, such as most of a molecule's binding by dispersion, stays the hybrid's. As a test of the cut, the change from r²SCAN+rVV10 to HSE06-D3(BJ) in the barrier differs by 0.02 eV between cluster and slab, or 4% of that value. In six steps of deposition, ωB97M-V's values on a cluster lay a mean 0.07 eV (6%) from its values on the whole slab in our DFT code, mostly binding more, and 0.19 eV (25%) for one adsorption.", "zero_point_terms": "They are harmonic, from the vibrations of 12 atoms at and around the reacting bonds, with all the others held. DFT's are from central differences of 0.03 Å, which soften the turning of an X–H, so that a free H₂'s or HF's reads up to about 200i cm⁻¹. "}, "known_errors": ["Where 17 saddles from the same search were set against experiments, mostly for small molecules on silicon and metals, r²SCAN+rVV10's energy from the gas was off by 0.38 eV on average (70% of their mean size), and too low in 16. Against seven measured activation energies of eliminations from silanes, halodisilanes and germanes in the gas, r²SCAN+rVV10 with zero-point terms was off by 0.18 eV on average (8%), and missed our mark on the changes between like reactions (0.28 eV off, or about 100% of their mean size). On those molecules ωB97M-V (7%) and CCSD(T) (5%) met our marks. The highest step of one atom's removal didn't predict the measured activation energies of eight whole etches of Si and SiO₂, and missed our mark. Three of those, all by halogens or their atoms, had a stage for which no path to a stable product was found, and the other five were off by 0.8 eV on average (about 80%). These checks, and any counts of repeated searches, are from calculations in our DFT code, another code. The quickest 26 of 28 steps that were searched afresh in both codes had the same sort of outcome, though in one a search found only a part of the path. Their r²SCAN+rVV10 barriers and other energies differed by a mean 0.018 eV (under 2%), and by at most 0.05 eV but for two reaction energies (0.13 and 0.28 eV), whose searches probably found different products. The other 2 weren't compared.", "In a random 44 steps with a whole barrier, a harder search from another seed moved that by a mean 0.04 eV (3%), and lowered no highest saddle by over 0.05 eV, but in two it found only a barrier 0.3 or 0.5 eV (5 or 48%) higher. Of eight with a partial or stray path, it lowered one by 1.05 eV (75% of those barriers' mean). Of 11 with no barrier, it gave a saddle in one. ", "Energies are electronic ones, extrapolated to no smearing, with no zero-point, thermal or entropy terms and no spin–orbit coupling. They hold for this slab and coverage, and the slab's size wasn't varied for this case.", "A lower adsorbed form may still lie nearby. ", "A surface that earlier steps prepared may not be in its lowest form. "], "doubts": ["Some of these results are doubtful; see the notes after them."], "reacting_bonds": {"mechanism_searched": "The reacting Si atom gains OH, and the Si atom from which it parts gains H.", "site_and_mechanism": "directly", "bonds_to_form": ["Si49–O83", "Si41–H84"], "bonds_to_break": ["O83–H84", "Si49–Si41"]}, "outcome": "Two saddles were found on the path.", "values": [{"quantity": "barrier", "definition": "The energy of saddle 2 less that of the adsorbed complex. It's the path's largest rise from a minimum to a later saddle. The path itself starts 0.26 eV above the latter, and no barrier between those two was calculated.", "eV": {"r²SCAN+rVV10": 0.59, "HSE06-D3(BJ)": 0.61, "rev-vdW-DF2": 0.54, "RPBE": 0.9, "ωB97M-V on a cluster": 0.53}, "agreement": "The slab's 3 methods with dispersion span 0.07 eV, or 12% of r²SCAN+rVV10's value.", "zero_point_term_to_add_eV": {"r²SCAN+rVV10": 0.01}}, {"quantity": "saddle's energy from the gas", "definition": "The energy of saddle 2 less that of the reactants apart. It's negative where the saddle lies below the gas's level.", "eV": {"r²SCAN+rVV10": 0.35, "HSE06-D3(BJ)": 0.41, "rev-vdW-DF2": 0.34, "RPBE": 0.97, "ωB97M-V on a cluster": 0.32}, "agreement": "The slab's 3 methods with dispersion agree on the sign, and span 0.07 eV, or 20% of r²SCAN+rVV10's value. RPBE, without dispersion, has the same sign as r²SCAN+rVV10.", "zero_point_term_to_add_eV": {"r²SCAN+rVV10": 0.06}}, {"quantity": "reverse barrier", "definition": "The energy of saddle 2 less that of the path's end. It's the largest such rise on the way back from the path's end.", "eV": {"r²SCAN+rVV10": 1.83, "HSE06-D3(BJ)": 1.67, "rev-vdW-DF2": 1.59, "RPBE": 1.66, "ωB97M-V on a cluster": 1.94}, "agreement": "The slab's 3 methods with dispersion span 0.24 eV, or 13% of r²SCAN+rVV10's value.", "zero_point_term_to_add_eV": {"r²SCAN+rVV10": 0.02}}, {"quantity": "largest rise", "definition": "Each method's own largest rise from one state to a later one, between the reactants and the products, among the states that it calculated. In r²SCAN+rVV10 it's from the adsorbed complex to saddle 2.", "eV": {"r²SCAN+rVV10": 0.59, "HSE06-D3(BJ)": 0.61, "rev-vdW-DF2": 0.54, "RPBE": 0.97, "ωB97M-V on a cluster": 0.53}, "agreement": "The slab's 3 methods with dispersion span 0.07 eV, or 12% of r²SCAN+rVV10's value.", "zero_point_term_to_add_eV": {"r²SCAN+rVV10": 0.01}}, {"quantity": "adsorption energy", "definition": "The energy of the adsorbed complex less that of the reactants apart. It's negative where the gas binds, before it reacts. Only places near the reacting sites were searched.", "eV": {"r²SCAN+rVV10": -0.24, "HSE06-D3(BJ)": -0.21, "rev-vdW-DF2": -0.2, "RPBE": 0.07, "ωB97M-V on a cluster": -0.2}, "agreement": "The slab's 3 methods with dispersion agree on the sign, and span 0.04 eV, or 17% of r²SCAN+rVV10's value. RPBE, without dispersion, has the opposite sign to r²SCAN+rVV10.", "zero_point_term_to_add_eV": {"r²SCAN+rVV10": 0.05}}, {"quantity": "reaction energy", "definition": "The energy of the path's end less that of the reactants apart. It's negative where the step releases energy. The product is the minimum in which this path ends, and may not be the lowest.", "eV": {"r²SCAN+rVV10": -1.48, "HSE06-D3(BJ)": -1.26, "rev-vdW-DF2": -1.25, "RPBE": -0.69, "ωB97M-V on a cluster": -1.62}, "agreement": "The slab's 3 methods with dispersion agree on the sign, and span 0.23 eV, or 16% of r²SCAN+rVV10's value. RPBE, without dispersion, has the same sign as r²SCAN+rVV10.", "zero_point_term_to_add_eV": {"r²SCAN+rVV10": 0.04}}, {"quantity": "reaction energy to the lowest product found", "definition": "The same equation's energy, to the lowest product of a separate search over sites and conformers, which a learned potential proposed and DFT relaxed. No path to that product was calculated. This case's series take this value. Its route or site: directly. In it Si48 is bonded to H84, Si36, Si33 and Si56; Si49 is bonded to O83, Br81, Br73 and Si41; O83 is bonded to H85 and Si49; H84 is bonded to Si48.", "eV": {"r²SCAN+rVV10": -1.6, "HSE06-D3(BJ)": -1.41, "rev-vdW-DF2": -1.34, "RPBE": -0.77}, "agreement": "The slab's 3 methods with dispersion agree on the sign, and span 0.26 eV, or 16% of r²SCAN+rVV10's value. RPBE, without dispersion, has the same sign as r²SCAN+rVV10."}], "rate_constants": {"about": "log₁₀ of rates in s⁻¹ over one saddle at one site, by harmonic transition-state theory. Each takes its method's energies, and r²SCAN+rVV10's quantum vibrations of the atoms that the zero-point terms cover, with those under 50 cm⁻¹ raised to that. The spread is that of the methods with dispersion. It isn't the whole error, since tunnelling, other paths, anharmonic motion and the other atoms' entropy are left out. None is given where a barrier is too low for the theory, or from a molecule that the method binds by under 3kT. They haven't been checked against measurements, and aren't rates of growth or etching.", "tables": [{"of": "From the gas over saddle 2. It's for a free site and an ideal gas at 1 Torr, and holds while adsorbed molecules mostly desorb again. None is given where they would mostly fill the site.", "rates": [{"celsius": 25, "log10_per_second": {"r²SCAN+rVV10": -5.0, "HSE06-D3(BJ)": -6.0, "rev-vdW-DF2": -4.8, "RPBE": -15.4, "ωB97M-V on a cluster": -4.5}, "spread_in_decades": 1.5}, {"celsius": 250, "log10_per_second": {"r²SCAN+rVV10": -2.5, "HSE06-D3(BJ)": -3.0, "rev-vdW-DF2": -2.3, "RPBE": -8.4, "ωB97M-V on a cluster": -2.2}, "spread_in_decades": 0.8}, {"celsius": 600, "log10_per_second": {"r²SCAN+rVV10": -1.0, "HSE06-D3(BJ)": -1.3, "rev-vdW-DF2": -0.9, "RPBE": -4.5, "ωB97M-V on a cluster": -0.8}, "spread_in_decades": 0.5}]}, {"of": "From the adsorbed complex over saddle 2. The molecule can desorb instead, so this doesn't rank gases by how readily they react.", "rates": [{"celsius": 25, "log10_per_second": {"r²SCAN+rVV10": 0.9, "HSE06-D3(BJ)": 0.6, "rev-vdW-DF2": 1.8, "RPBE": null, "ωB97M-V on a cluster": 2.1}, "spread_in_decades": 1.5}, {"celsius": 250, "log10_per_second": {"r²SCAN+rVV10": 4.8, "HSE06-D3(BJ)": 4.6, "rev-vdW-DF2": 5.3, "RPBE": null, "ωB97M-V on a cluster": 5.4}, "spread_in_decades": 0.8}]}, {"of": "Backwards from the path's end over saddle 2.", "rates": [{"celsius": 25, "log10_per_second": {"r²SCAN+rVV10": -19.0, "HSE06-D3(BJ)": -16.3, "rev-vdW-DF2": -15.0, "RPBE": -16.2, "ωB97M-V on a cluster": -20.8}, "spread_in_decades": 5.8}, {"celsius": 250, "log10_per_second": {"r²SCAN+rVV10": -5.6, "HSE06-D3(BJ)": -4.0, "rev-vdW-DF2": -3.3, "RPBE": -3.9, "ωB97M-V on a cluster": -6.6}, "spread_in_decades": 3.3}, {"celsius": 600, "log10_per_second": {"r²SCAN+rVV10": 1.5, "HSE06-D3(BJ)": 2.4, "rev-vdW-DF2": 2.9, "RPBE": 2.5, "ωB97M-V on a cluster": 0.9}, "spread_in_decades": 2.0}]}]}, "notes": ["Where two minima follow each other on the path, the saddle between them wasn't located. They can differ in conformation or in bonding.", "O83–H84 parted between intermediate 2 and the path's end, along a rough scan that rose by 0.02 eV at most and stayed below the highest saddle."], "states": {"about": "All of these are r²SCAN+rVV10's, unless a key names another method. An atom's number is its place in the cell, and a bonded neighbour is any atom within about 1.3 times the sum of the covalent radii, which at a saddle can be a mere contact. Energies count from the surface before the step, with any arriving gas far away. An imaginary wavenumber is from DFT's curvature along a direction that the optimiser's model gave, so its size is roughly a lower limit. Stiff vibrations are the harmonic ones above 1300 cm⁻¹, of the atoms around the reacting bonds alone. A slab's gap and edges are those of the whole thin slab at its k-points, surface states and underside included, so they aren't the material's own. Those points omit Γ, so they can overstate even the slab's gap, and serve only to compare states. Where a molecule has no bound empty level, its LUMO is a state of its box. The dipole is the whole cell's, and is positive where its positive end is on top. Bader's charges are left out where their basins were doubtful, and on a slab with covalent bonds between like atoms, where their signs can mislead. Hirshfeld's are on another scale, and are usually several times smaller. ", "in_order": [{"state": "the surface before the step", "is": "a minimum", "lengths_Å": {"Si49–Si41": 2.44}, "bonded_neighbours_Å": {"Si41": "Si34 2.37, Si50 2.39, Si37 2.40, Si49 2.44", "Si49": "Br81 2.32, Br73 2.36, Br82 2.54, Si48 2.40, Si41 2.44"}, "hirshfeld_charges_e": {"Si41": -0.01, "Si49": 0.15}, "gap_eV": {"r²SCAN+rVV10": 1.41, "HSE06-D3(BJ)": 1.85}, "band_edges_from_the_vacuum_eV": {"r²SCAN+rVV10": {"highest_filled": -5.82, "lowest_empty": -4.41}, "HSE06-D3(BJ)": {"highest_filled": -6.13, "lowest_empty": -4.28}}, "dipole_e_Å": -0.46}, {"state": "the arriving gas", "is": "a molecule of H₂O", "lengths_Å": {"O83–H84": 0.96}, "stiff_vibrations_per_cm": [1629, 3778, 3882], "bonded_neighbours_Å": {"O83": "H84 0.96, H85 0.96", "H84": "O83 0.96"}, "hirshfeld_charges_e": {"O83": -0.31, "H84": 0.15}, "homo_lumo_gap_eV": {"r²SCAN+rVV10": 7.19, "HSE06-D3(BJ)": 7.95}}, {"state": "the adsorbed complex", "is": "a minimum off the path, the lowest that was found with the gas whole, which may lie at another site", "energy_eV": -0.24, "lengths_Å": {"O83–H84": 0.96, "H84–Br80": 2.59, "H85–Br81": 2.67}, "stiff_vibrations_per_cm": [1622, 3723, 3813], "bonded_neighbours_Å": {"Br80": "Si56 2.24", "Br81": "Si49 2.33", "O83": "H84 0.96, H85 0.96", "H84": "O83 0.96", "H85": "O83 0.96"}, "hirshfeld_charges_e": {"Br80": -0.05, "Br81": -0.1, "O83": -0.31, "H84": 0.1, "H85": 0.11}, "gap_eV": {"r²SCAN+rVV10": 1.4, "HSE06-D3(BJ)": 1.84}, "dipole_e_Å": -0.62}, {"state": "the path's start", "is": "a minimum", "energy_eV": 0.02, "lengths_Å": {"Si49–O83": 3.2, "Si41–H84": 2.99, "O83–H84": 0.97, "Si49–Si41": 2.44}}, {"state": "saddle 1", "is": "a saddle", "energy_eV": 0.25, "lengths_Å": {"Si49–O83": 2.34, "Si41–H84": 2.81, "O83–H84": 0.98, "Si49–Si41": 2.47}, "angles_deg": {"H84–O83–Si49": 103, "Si41–Si49–O83": 68, "O83–H84–Si41": 74, "Si49–Si41–H84": 62}, "stiff_vibrations_per_cm": [1600, 3195, 3401], "bonded_neighbours_Å": {"Si41": "Si50 2.35, Si37 2.37, Si34 2.39, Si49 2.47", "Si49": "Br81 2.38, Br73 2.39, Br82 2.68, Si48 2.45, Si41 2.47", "O83": "H84 0.98, H85 0.99", "H84": "O83 0.98"}, "hirshfeld_charges_e": {"Si41": 0.0, "Si49": 0.19, "O83": -0.22, "H84": 0.09}, "gap_eV": {"r²SCAN+rVV10": 1.35, "HSE06-D3(BJ)": 1.78}, "dipole_e_Å": -0.39}, {"state": "intermediate 1", "is": "a minimum", "energy_eV": 0.13, "lengths_Å": {"Si49–O83": 1.88, "Si41–H84": 2.78, "O83–H84": 1.0, "Si49–Si41": 2.52}, "other_bonds_since_the_reactants": "Si49–Br82 parted"}, {"state": "saddle 2", "is": "a saddle", "energy_eV": 0.35, "lengths_Å": {"Si49–O83": 1.79, "Si41–H84": 2.74, "O83–H84": 1.02, "Si49–Si41": 3.09}, "angles_deg": {"H84–O83–Si49": 112, "Si41–Si49–O83": 65, "O83–H84–Si41": 86, "Si49–Si41–H84": 48}, "stiff_vibrations_per_cm": [1533, 2525, 2814], "bonded_neighbours_Å": {"Si41": "Si50 2.32, Si37 2.33, Si34 2.36", "Si49": "O83 1.79, Br73 2.30, Br81 2.31, Si48 2.41", "O83": "H84 1.02, H85 1.03, Si49 1.79", "H84": "O83 1.02"}, "hirshfeld_charges_e": {"Si41": -0.1, "Si49": 0.25, "O83": -0.16, "H84": 0.1}, "gap_eV": {"r²SCAN+rVV10": 1.09, "HSE06-D3(BJ)": 1.48}, "dipole_e_Å": -0.3}, {"state": "intermediate 2", "is": "a minimum", "energy_eV": 0.04, "lengths_Å": {"Si49–O83": 1.76, "Si41–H84": 2.94, "O83–H84": 1.01, "Si49–Si41": 3.73}}, {"state": "the path's end", "is": "a minimum", "energy_eV": -1.48, "lengths_Å": {"Si49–O83": 1.63, "Si41–H84": 1.48, "O83–H84": 2.34, "Si49–Si41": 3.82}, "stiff_vibrations_per_cm": [2179, 3585], "bonded_neighbours_Å": {"Si41": "H84 1.48, Si37 2.31, Si50 2.31, Si34 2.32", "Si49": "O83 1.63, Br73 2.23, Br81 2.26, Si48 2.41", "O83": "H85 0.97, Si49 1.63", "H84": "Si41 1.48"}, "hirshfeld_charges_e": {"Si41": 0.04, "Si49": 0.27, "O83": -0.27, "H84": -0.09}, "gap_eV": {"r²SCAN+rVV10": 1.66, "HSE06-D3(BJ)": 2.1}, "dipole_e_Å": -0.44}]}, "structures": {"about": "Positions in Å of the reacting groups and the atoms that hold them, with the vacuum along +z. The minima and saddles are r²SCAN+rVV10's. The slab is periodic in its plane, so two bonded atoms may be printed a cell apart.", "the path's start": "Si34 2.73 8.16 12.46; Si37 5.28 5.48 12.34; Si41 4.01 6.82 13.95; Si48 1.48 4.01 13.78; Si49 2.54 5.48 15.37; Si50 6.01 7.63 14.95; Br73 0.27 5.59 15.99; Br81 2.95 6.26 17.59; Br82 4.17 3.83 16.31; O83 3.13 8.61 15.53; H84 3.84 8.80 16.18; H85 2.35 8.46 16.11", "saddle 1": "Si34 2.72 8.13 12.46; Si37 5.34 5.46 12.25; Si41 4.06 6.70 13.81; Si48 1.47 4.07 13.86; Si49 2.51 5.64 15.43; Si50 5.93 7.67 14.86; Br73 0.21 5.64 16.06; Br81 2.93 5.95 17.75; Br82 3.98 3.56 16.28; O83 2.53 7.97 15.66; H84 3.37 8.13 16.14; H85 1.84 8.20 16.33", "saddle 2": "Si34 2.75 8.10 12.43; Si37 5.38 5.47 12.18; Si41 3.94 6.50 13.70; Si48 1.39 4.02 13.95; Si49 1.97 5.43 15.82; Si50 5.72 7.61 14.70; Br73 -0.28 5.43 16.26; Br81 2.41 5.35 18.09; Br82 4.21 3.63 16.39; O83 2.17 7.21 15.81; H84 3.10 7.50 16.11; H85 1.50 7.71 16.43", "the path's end": "Si34 2.68 8.15 12.36; Si37 5.49 5.46 12.08; Si41 4.11 6.69 13.46; Si48 1.32 3.97 14.00; Si49 1.59 5.31 15.98; Si50 5.71 7.65 14.82; Br73 -0.61 5.22 16.35; Br81 2.11 5.21 18.19; Br82 4.20 3.91 16.33; O83 2.10 6.78 15.50; H84 3.40 5.52 14.02; H85 2.09 7.47 16.19"}, "notes_on_the_results": {"doubts": ["The layer is crowded, with a Br of the reacting atom 3.16 Å from another atom's, and the energies include that strain or its relief.", "By intermediate 1, Si49–Br82 parted too. The equation doesn't show that, and the energies include it.", "Before the step Br82 bridges the reacting atom and another, which the site's formula doesn't show."]}, "run_times": ["search for the lowest product with the learned potential PET-MAD and D3(BJ), 2 runs (82 to 85 atoms): 217 to 259 s each on 16 vCPUs (AMD EPYC).", "relaxations with the learned potential PET-MAD and D3(BJ) (82 atoms): 202 s on 8 vCPUs (AMD EPYC).", "search for the step's paths with the learned potential PET-MAD and D3(BJ) (85 atoms): 2,044 s on 16 vCPUs (Intel Xeon).", "starts for a second search with the learned potential PET-MAD and D3(BJ) (85 atoms): 161 s on 8 vCPUs (Intel Xeon).", "searches for saddles and their ends with a learned potential, and not DFT (85 atoms): 122 s on one shared H100.", "single points on a second search's paths with the learned potential PET-MAD and D3(BJ) (85 atoms): 87 s on 4 vCPUs (Intel Xeon).", "first guesses at the step's saddles with the learned potential PET-MAD and D3(BJ) (85 atoms): 240 s on 16 vCPUs (AMD EPYC).", "relaxations with a learned potential, and not DFT (85 atoms): 44 s on one shared H100.", "checks of the proposed structures with the learned potential PET-MAD and D3(BJ) (85 atoms): 22 s on 8 vCPUs (AMD EPYC).", "search for adsorbed complexes with the learned potential PET-MAD and D3(BJ) (85 atoms): 269 s on 16 vCPUs (AMD EPYC).", "single points of a molecule or a capped cluster in HSE06-D3(BJ), ωB97M-V, r²SCAN+rVV10, in a triple-zeta basis, in PySCF, 5 runs (27 to 30 atoms): 353 to 567 s each on 16 vCPUs (AMD EPYC, Intel Xeon).", "single points of a molecule or a capped cluster in HSE06-D3(BJ), ωB97M-V, r²SCAN+rVV10, in a triple-zeta basis, in PySCF (3 atoms): 12 s on 8 vCPUs (AMD EPYC)."]}